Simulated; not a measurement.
{"formula": "Ba3Zn2In2", "space_group": "C2/m", "property": "orbital make-up of the electronic states", "method": {"name": "r²SCAN, with Löwdin's projections of the states", "program": "our DFT code", "known_error": "In our tests on 61 crystals, our DFT code and VASP agreed within 0.05 eV on a centre and 1 point on a share nine times in ten, but another choice of orbitals often changes a share by 10 to 60% of itself, and typically moves a centre by 0.1 eV, or by 0.3 for an early metal's d and 0.7 for a metal's p."}, "notes": ["Our DFT code projects the states on free atoms' orbitals, made orthogonal by Löwdin's method, and our own script averages over energy, so counts and shares are approximate.", "A shell's centre is the mean energy of the middle 80% of its filled states, over all its element's atoms, and its marks are the means around their 10% and 90% points. Its count includes its share of the bonds, so a formally empty shell has one too.", "In our tests against measurement (in arXiv:1505.05245 and arXiv:2007.11150), r²SCAN put the d states of Zn and Cd 1.6 to 3.2 eV too high.", "Energies are from the Fermi level, and states are counted down to −17 eV. A shell may have gaps between its marks, so its centre is a mean and needn't be a level. Weight in a distant band can pull a mark far out, and the centre too.", "Densities of states are of both spins, and are converged to about 5%, except beside narrow peaks and in dips. Those at the Fermi level are averaged over about 0.1 eV, so beside a steep edge they take in its tail.", "The rest of the states lies in shells that aren't named, such as most elements' outer s, or in no orbital, as between the atoms. Most metals' empty p shells aren't projected on, so their neighbours' counts and shares take in part of that weight.", "The empty d shell of Ba is projected on for the shares, and not for the counts.", "The d shell of Ba is wide enough to take in part of the neighbours' states, so its weight at the Fermi level can be too high.", "These states are calculated without spin–orbit coupling, which would split Ba 5p and In 5p."], "values": {"filled_shells": {"Ba 5p": {"electrons_per_atom": 6.0, "centre_eV": -14.1, "lower_mark_eV": -14.4, "upper_mark_eV": -13.9}, "Zn 3d": {"electrons_per_atom": 10.0, "centre_eV": -7.3, "lower_mark_eV": -7.6, "upper_mark_eV": -7.0}, "In 5s": {"electrons_per_atom": 1.6, "centre_eV": -4.99, "lower_mark_eV": -6.3, "upper_mark_eV": -2.6}, "In 5p": {"electrons_per_atom": 2.9, "centre_eV": -1.15, "lower_mark_eV": -5.3, "upper_mark_eV": -0.2}}, "states_at_the_fermi_level_per_eV_per_atom": 0.54, "mean_states_per_eV_per_atom_in_ranges_from_the_fermi_level": {"−1.5 to 0 eV": 0.72, "−0.3 to 0 eV": 0.81, "0 to 0.3 eV": 0.73, "0 to 1.5 eV": 0.83}, "shares_at_the_fermi_level_percent": {"Ba 5d": 39, "In 5p": 38, "In 5s": 1, "the rest": 21}, "states_at_the_fermi_level_per_eV_per_atom_of_its_element": {"Ba 5d": 0.5, "Zn 3d": 0.005, "In 5s": 0.027, "In 5p": 0.73}}, "structure": {"cell": {"a": 13.387, "b": 4.475, "c": 9.044, "beta": 114.3}, "sites": [["Ba", "2a", 0, 0, 0], ["Ba", "4i", 0.1913, 0, 0.6524], ["Zn", "4i", 0.3004, 0, 0.0624], ["In", "4i", 0.4813, 0, 0.6623]], "relaxed_in": "r²SCAN", "starting_structure": "a calculated one from the Alexandria database"}, "ground_state": {"method": "r²SCAN", "program": "our DFT code", "energy_above_hull_meV_per_atom": 59, "magnetic_order": "none"}, "notes_on_the_results": {"notes": ["Within 1.5 eV of the Fermi level the density of states, per eV and atom and averaged over about 0.1 eV, is highest (1.12) at +0.90 eV. It stays above half of that from +0.08 to +1.48 eV. Within 1.5 eV of the Fermi level it is lowest (0.39) at the lower end of that range."]}, "run_times": {"this_property": ["Our DFT code, r²SCAN single point with density of states, 2 runs (7 atoms, 9×9×9 k-mesh, 16×16×16 k-mesh for the density of states): 83 s to 1.7 min each on 16 vCPUs (AMD EPYC).", "Of these, the runs added for the analysis of the shells (methods run: r²SCAN) used 27 vCPU-minutes.", "Of these, the runs added for the analysis of the Fermi level (methods run: r²SCAN) used 22 vCPU-minutes.", "A calculation may also rest on runs that weren't added for it."]}}